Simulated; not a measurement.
{"formula": "Ge3SeS2", "space_group": "P2_1/m", "property": "point defect", "of": {"defect": "S on Se's site"}, "method": {"name": "DD-RSH-CAM supercell at one k-point, with the atoms held where r²SCAN+rVV10 left them after a search in PBEsol, and corrected for its size", "program": "VASP 6.6.1, with our DFT code for the band gap and the permittivities, and pydefect 0.10.1 for the correction"}, "notes": ["Charges from +2 to −2 were calculated, in a supercell of 72 atoms whose images lie 11.6 Å apart. There, at one mean-value k-point, away from Γ, VASP relaxed 15 defect structures with PBEsol, and then, with r²SCAN+rVV10, the best at each charge that the defect held. A relaxation stops, often at its first step in the second functional, once it is predicted to gain under 4 meV more in the first or 8 meV in the second, and that gain is counted. One that runs out of steps may have up to 50 meV left. The size correction (after Kumagai and Oba) uses a static permittivity of 18 to 32 by axis.", "An electron that might trap itself beside it wasn't sought. Only the nearest neighbours are listed, so longer bonds may be left out."], "caution": "The crystal's structure or ground state is in some doubt; see the notes after the results.", "values": {"host_band_gap_eV": 0.85, "stable_charges": [0], "transition_levels": []}, "structure": {"cell": {"a": 5.785, "b": 3.664, "c": 12.435, "beta": 98.87}, "sites": [["Ge", "2e", 0.1215, 0.25, 0.1519], ["Ge", "2e", 0.255, 0.25, 0.4931], ["Ge", "2e", 0.3393, 0.25, 0.8312], ["Se", "2e", 0.5227, 0.25, 0.2841], ["S", "2e", 0.7333, 0.25, 0.9491], ["S", "2e", 0.9478, 0.25, 0.6117]], "relaxed_in": "r²SCAN+rVV10", "starting_structure": "a calculated one from the Alexandria database"}, "ground_state": {"method": "r²SCAN+rVV10", "program": "our DFT code", "energy_above_hull_meV_per_atom": 64, "magnetic_order": "none"}, "notes_on_the_results": {"notes": ["VASP then ran DD-RSH-CAM on one of the defect's structures and on the perfect cell, with the atoms held. Those are the states that were stable in r²SCAN or might become so, and the hybrid hasn't tested any other charge. The valence-band top is the perfect cell's highest level, moved by r²SCAN's step from its k-point to the true top, and the gap of 0.8 eV is DD-RSH-CAM's by our DFT code. DD-RSH-CAM's share of exact exchange falls from 100% at short range to 8% at long range, which is the inverse of the crystal's electronic permittivity, and is half way between at 0.4 Å.", "The defect is neutral at every Fermi level, with no level found in the gap. No positive state was found to be stable in the gap. No negative state was found to be stable in the gap.", "Counting from the valence-band top, the study from r²SCAN+rVV10's energies, in HSE06's gap of 0.9 eV, has no level in the gap.", "At a charge of 0, it has 3 Ge at 2.40 to 2.51 Å, where Se had 3 Ge at 2.53 to 2.63 Å.", "The remaining notes are on the crystal's structure and ground state.", "At its size, the gap in r²SCAN+rVV10 is typically 20 to 40% too narrow, by our tests, and can be under half the real one."], "on_the_method": {"known_error": "This sort of defect wasn't checked systematically, but donors' levels deeper than 0.1 eV were 0.4 eV from measured ones on average, and anion vacancies' 0.2 eV."}}, "run_times": {"this_property": ["Our DFT code, r²SCAN DFPT permittivity and Born charges with their ground state (12 atoms, 100 k-points, further k-points of its own for the field's response): 72 s on 16 vCPUs (AMD EPYC).", "Our DFT code, RPA@r²SCAN dielectric matrix at one q-point with its ground state (12 atoms, 4 k-points, 1,087 empty bands, 150 eV screening cutoff): 25 s on 16 vCPUs (AMD EPYC).", "Our DFT code, DD-RSH-CAM single point (12 atoms, 70 k-points): 2.9 min on 16 vCPUs (Intel Xeon).", "Our DFT code, DD-RSH-CAM's screened stand-in single point with band energies (12 atoms, 70 k-points, bands at 6 k-points): 3.8 min on 16 vCPUs (Intel Xeon).", "Our DFT code, r²SCAN single point, 2 runs (12 atoms): 9 s (40 k-points) and 20 s (144 k-points) on 4 vCPUs (AMD EPYC).", "Our DFT code, r²SCAN single point with band energies (12 atoms, 100 k-points, bands at 148 k-points): 15 s on 16 vCPUs (AMD EPYC).", "Our DFT code, r²SCAN single point with band energies, 2 runs (12 atoms, 100 k-points): 17 s (bands at 22 k-points) and 17 s (bands at 30 k-points) on 4 vCPUs (AMD EPYC).", "Our DFT code, HSE06 single point with band energies (12 atoms, 70 k-points, bands at 6 k-points): 3.4 min on 16 vCPUs (AMD EPYC).", "Our DFT code, r²SCAN single point with band energies (12 atoms, 70 k-points, bands at 4 k-points): 19 s on 4 vCPUs (AMD EPYC).", "Our DFT code, r²SCAN DFPT Γ-point phonons, permittivity and Born charges with their ground state (12 atoms, 100 k-points, further k-points of its own for the field's response): 1.7 min on 16 vCPUs (AMD EPYC).", "pydefect, finite-size charge corrections, 12 runs: 2 to 3 s each on 4 vCPUs (AMD EPYC), summing to 34 s.", "Its runs, timed or not, include those on the perfect crystal, and the semilocal search for the defect's structures."]}}